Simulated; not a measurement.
{"formula": "RbCeTeS", "space_group": "R3m", "property": "relaxed structure and formation energy", "method": {"name": "r²SCAN+rVV10", "program": "dft"}, "notes": ["A learned potential took the relaxation's first steps, and DFT finished it. No distortion of lower symmetry was looked for, except any that an order of spins or orbitals brings, so the crystal may be unstable against one.", "The values with spin–orbit coupling rest on a further run, with no atom moved and the spins started along c. All the others leave it out.", "The hull is built from a list of measured and predicted phases of these elements, in the same method. Most of those were relaxed by a learned potential and then loosely by DFT, which in a few left the potential's cell as it was.", "The formation energy is relative to bcc Rb, fcc Ce, trigonal Te and orthorhombic S₈.", "Our list of phases has no other structure of this formula, so none was compared.", "r²SCAN leaves the 4f electron of trivalent Ce at the Fermi level, which can make an insulator a metal. A partly filled 4f shell has several states in r²SCAN, and a calculation can end in one that is up to 0.1 eV per atom above the lowest.", "Its gap is called direct or indirect in the zone of the magnetic cell, which is twice as large as the crystal's primitive cell and folds its bands.", "r²SCAN+rVV10 can choose the wrong magnetic order, or give one to a crystal that really has none.", "The moment on Ce is the spin alone, without the orbital moment, which opposes the spin and is usually larger."], "caution": "Some of these results are doubtful; see the notes after them.", "values": {"formation_energy_eV_per_atom": -1.868, "energy_above_hull_meV_per_atom": 28, "cohesive_energy_eV_per_atom": 4.56, "band_gap_eV": 0.98, "gap_is_direct": true, "least_direct_gap_eV": 0.98, "density_g_per_cm3": 4.66, "volume_Å3_per_atom": 34.3, "magnetic_order": "antiferromagnetic", "kind_of_order_is_decided_in_this_method": false, "net_moment_μB_per_formula_unit": 0.0, "formation_energy_with_spin_orbit_eV_per_atom": -1.864, "band_gap_with_spin_orbit_eV": 0.91, "dimensions_of_bonding": 3, "is_polar": true, "nearest_neighbours_Å": {"Ce–S": 2.91, "Ce–Te": 3.19, "Rb–S": 3.43}, "neighbours": {"Rb": "3 S at 3.43 Å and 3 Te at 3.58 Å [RbS₃Te₃ octahedron, angles 77 to 101°]", "Ce": "3 S at 2.91 Å and 3 Te at 3.19 Å [CeS₃Te₃ octahedron, angles 86 to 99°]", "Te": "3 Ce at 3.19 Å and 3 Rb at 3.58 Å", "S": "3 Ce at 2.91 Å and 3 Rb at 3.43 Å"}, "lowest_mixture_of_other_formulas": [{"formula": "RbCeS2", "space_group": "R-3m", "share_of_atoms": 0.5, "formation_energy_eV_per_atom": -2.128, "structure_is_from": "the Materials Project"}, {"formula": "RbCeTe2", "space_group": "R-3m", "share_of_atoms": 0.5, "formation_energy_eV_per_atom": -1.664, "structure_is_from": "the Materials Project"}], "energy_above_that_mixture_meV_per_atom": 28}, "structure": {"cell": {"a": 4.436, "c": 24.146}, "sites": [["Rb", "3a", 0, 0, 0], ["Ce", "3a", 0, 0, 0.4847], ["Te", "3a", 0, 0, 0.2298], ["S", "3a", 0, 0, 0.7609]], "relaxed_in": "r²SCAN+rVV10", "before_relaxation": {"source": "a calculated one from the Open Quantum Materials Database", "space_group": "R3m", "cell": {"a": 4.481, "c": 24.587}, "sites": [["Rb", "3a", 0, 0, 0], ["Ce", "3a", 0, 0, 0.4854], ["Te", "3a", 0, 0, 0.2305], ["S", "3a", 0, 0, 0.7615]]}}, "notes_on_the_results": {"notes": ["The lowest orders that were compared lie within 1 meV per magnetic atom of each other, so in this method the crystal would order only below about 10 K, if at all, unless other pairs of spins couple more strongly.", "Through its 3 Te and 3 S, Ce shares edges with 6 Ce. That count leaves out Rb.", "The magnetic order is undecided, since the lowest states are too close to rank with confidence.", "The gap depends on the order: in r²SCAN+rVV10 and on the same k-points, another state, with a net moment of 1.0 μB per formula unit, has a gap that is 0.06 eV narrower.", "Beside the open 4f shell of trivalent Ce, the gap in r²SCAN+rVV10 usually opens at the 4f levels, and one of this size was typically a third of HSE06's in our tests."], "on_the_method": {"known_error": "On compounds with a large volume per atom in our tests, it missed measured formation enthalpies by 0.06 eV per atom and volumes by 1.7% on average. Its competing phases and elements may have used any of our builds. Put on one zero, their energies agreed within 0.13 meV per atom in nine of ten, but about one magnetic run in fifty ended in another state."}}, "run_times": {"relaxation_and_ground_state": ["The learned potential PET-MAD, first guess at the structure, which DFT may not use (4 atoms): 11 s on 4 vCPUs (Intel Xeon).", "r²SCAN+rVV10 single point, 6 runs (spin-polarised): from 19 s (4 atoms, 196 k-points, light settings) to 54 s (4 atoms, 392 k-points) on 4 vCPUs, summing to 3.8 min.", "r²SCAN+rVV10 single point, 3 runs (8 atoms, spin-polarised): from 13 s (100 k-points, light settings) to 1.7 min (196 k-points) on 16 vCPUs, summing to 2.5 min.", "r²SCAN+rVV10 relaxation (4 atoms, 196 k-points, spin-polarised, 5 steps): 2.2 min on 4 vCPUs (Intel Xeon).", "r²SCAN+rVV10 single point (4 atoms, 196 k-points, light settings): 4 s on 4 vCPUs (AMD EPYC).", "r²SCAN+rVV10 single point with band energies, 2 runs (8 atoms, 196 k-points, spin-polarised): 80 s (bands at 142 k-points) and 91 s (bands at 32 k-points) on 16 vCPUs (Intel Xeon).", "r²SCAN+rVV10 single point with band energies (8 atoms, 48 k-points, bands at 11 k-points, spin-polarised): 71 s on 4 vCPUs (AMD EPYC).", "r²SCAN+rVV10+SOC single point with band energies (8 atoms, 48 k-points, bands at 11 k-points): 2.2 min on 16 vCPUs (Intel Xeon).", "Together these used 2.5 vCPU-hours."]}}